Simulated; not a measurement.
{"step": "CH3CHC* → CH2CHC* + H*", "face": "Al₃Ti(110)", "about": "Part of a network of reactions for the thermal atomic layer deposition of Al3Ti on itself. The slab was cut from the crystal at rev-vdW-DF2's lattice (a = 3.833, c = 8.610 Å), and is 8.1 Å thick, with its lowest 57% of atoms held and Al outermost. In rev-vdW-DF2 it had the lowest surface energy of 23 endings of 9 low-index faces that aren't polar, each in its smallest cell, at chemical potentials midway between those of the film's equilibria with its two neighbouring solids. In rev-vdW-DF2's tests of this slab with Cl, CO and an adatom, a finer k-mesh than the energies' moved an energy of adsorption by up to 0.03 eV (1.9%), a wider cell (where the site was the same) by 0.007 eV (0.5%), and more held layers by 0.07 eV (4.5%), where the percentages are of those energies' mean size.", "method": "Plane-wave PAW DFT in our DFT code. rev-vdW-DF2 made the structures and vibrations, from starts that learned potentials proposed, and r²SCAN+rVV10, optB88-vdW and RPBE are single points on those structures. optB88-vdW is close kin to rev-vdW-DF2, so their agreement shows little, and RPBE has no dispersion, so it binds large fragments too weakly. A star marks what is adsorbed. Each fragment is alone in its cell on a clean face, where a film that grows is crowded and rough. Energies are electronic, with no zero-point energy unless they say so. The slab is Al66Ti18, with its lowest 48 atoms held, in a cell of 1.40 nm² by 25 Å, with a dipole correction. Its k-mesh is 2×2 shifted for structures and 3×3 shifted for energies, which are extrapolated from a Gaussian smearing of 0.2 eV. Each energy had a search for lower electronic states. rev-vdW-DF2's also tested for a magnet, and the other methods have spin only where it found one. Wavenumbers are with the slab held still, so by the reduced mass the stretch of a bond to one of its atoms is too low, by up to about half where that atom is much the lighter. Reactants and products are each at their lowest found, and apart, from runs that aren't among those timed here. Atoms count as bonded within 1.22 times the sum of their covalent radii plus 0.1 Å, and hollows of different stacking aren't told apart.", "search": "The learned potential PET-MAD began 18 scans and 40 guesses with the bonds half made, and refined the lowest, which it also tried at 24 other places. Another learned potential climbed from 32 copies of the lowest tops. DFT tried 3 of the lowest paths, and a lower one may exist. Moves between sites and conformers are taken to be faster than the step. One calculator jumped between all these structures, which is the likely cause of any warning on its trajectory's energy.", "known_errors": ["Against 15 barriers of small molecules on Ru, Rh, Ir and NiAl, derived from measurements (three are those of functionals that match molecular beams, one of them RPBE), the mean absolute error was 0.41 eV (46% of the mean size) in rev-vdW-DF2, 0.50 (55%) in r²SCAN+rVV10, 0.35 (39%) in optB88-vdW and 0.16 (18%) in RPBE. On average rev-vdW-DF2 put the 7 from the gas 0.56 eV (77%) too low, the 5 splittings on the surface 0.29 eV (31%) too low and the 3 recombinations 0.28 eV (22%) too high. In rev-vdW-DF2, 29 differences between them of over 0.2 eV (0.87 on average) were 58% off, and 86% had the right sign. So rev-vdW-DF2 missed our pass mark (0.2 eV and 25%, with differences under 50% off and 85% right in sign). RPBE met it. Trends between faces are barely tested. No measured case had a halogen, a precursor or a large ligand, or was on Mo or a silicide.", "A random 162 steps were searched again on PET-MAD alone, about three times as hard and from another seed. In rev-vdW-DF2 its top was over 0.1 eV lower (about 14% of a typical barrier) in 24, and that much higher in 11. Only 10 of the lower ones were converged saddles that lead to the products, and those were at most 0.5 eV lower.", "As a test of the program alone, VASP made r²SCAN+rVV10 single points on the same structures for 1099 steps of smaller fragments without spin. Its barriers differed from our DFT code's by a mean 0.004 eV (0.6% of their mean size), and by at most 0.03."], "outcome": "The top is a saddle that was converged on DFT's forces, with a negative curvature along its mode. DFT relaxations from its two sides gave the structures before and after it. Those could stop at 0.05 eV/Å, so either may be a shelf and no true minimum.", "top_above_the_reactants_eV": {"rev-vdW-DF2": 1.33, "r²SCAN+rVV10": 1.45, "optB88-vdW": 1.31, "RPBE": 1.35, "range": "0.14 eV, 10% of their mean size (0.14 eV without RPBE)"}, "reaction_energy_eV": {"rev-vdW-DF2": 0.28, "r²SCAN+rVV10": 0.31, "optB88-vdW": 0.3, "RPBE": 0.47, "range": "0.19 eV, 56% of their mean size (0.03 eV without RPBE)", "signs": "agree"}, "rates": {"about": "By transition-state theory, at kT/h over the highest in free energy of the top and the two sides, with no tunnelling, diffusion or count of equivalent paths. Where two fragments meet, a constant is per site, and is to be multiplied by both coverages. The adsorbate's atoms vibrate harmonically on a rigid slab, with imaginary modes and those under 50 cm⁻¹ raised to that, which understates the entropy of what is loosely bound.", "°C": [200, 300, 400], "forward": {"rev-vdW-DF2_zero_point_change_to_the_top_eV": -0.2, "rev-vdW-DF2_prefactor_over_the_top_at_300_°C_per_s": "1.0e+13", "log10_rate_constant_per_s": {"rev-vdW-DF2": [0.9, 3.0, 4.6], "r²SCAN+rVV10": [-0.4, 2.0, 3.7], "optB88-vdW": [1.1, 3.2, 4.8], "RPBE": [0.7, 2.9, 4.5], "range": [1.5, 1.2, 1.1], "range_without_RPBE": [1.5, 1.2, 1.1]}}, "backward": {"rev-vdW-DF2_zero_point_change_to_the_top_eV": -0.06, "rev-vdW-DF2_prefactor_over_the_top_at_300_°C_per_s": "5.7e+13", "log10_rate_constant_per_s": {"rev-vdW-DF2": [3.1, 5.1, 6.4], "r²SCAN+rVV10": [2.2, 4.3, 5.8], "optB88-vdW": [3.5, 5.4, 6.7], "RPBE": [4.9, 6.5, 7.7], "range": [2.7, 2.2, 1.9], "range_without_RPBE": [1.3, 1.1, 0.9]}}}, "in_rev-vdW-DF2": {"apart": {"CH3CHC*": "C to 2 Al and 1 Ti", "CH2CHC*": "C to 2 Al and 1 Ti; C to 1 Ti; C to 1 Al", "H*": "H to 2 Al and 1 Ti"}, "along_the_path": {"before": {"eV_against_the_top_on_the_structures_mesh": -1.32, "parting_C4–H7_Å": 1.1, "bonded": "C to 2 Al and 1 Ti"}, "top": {"eV_against_the_top_on_the_structures_mesh": 0.0, "parting_C4–H7_Å": 1.74, "bonded": "C to 2 Al and 1 Ti; H to 1 Al"}, "after": {"eV_against_the_top_on_the_structures_mesh": -0.28, "parting_C4–H7_Å": 3.75, "bonded": "C to 2 Al and 1 Ti; H to 1 Al"}}, "at_the_top": {"bonds_to_the_slab_Å": {"C1–Al(s)": [2.02, 2.04], "C1–Ti(s)": [2.09], "H7–Al(s)": [1.73]}, "own_bonds_Å": {"C1–C2": 1.43, "C2–H3": 1.1, "C2–C4": 1.38, "C4–H5": 1.09, "C4–H6": 1.09}, "bader_charge_e": -2.09, "bader_charges_e": {"C1": -1.62, "C2": -0.01, "H3": 0.01, "C4": -0.06, "H5": 0.02, "H6": 0.03, "H7": -0.46}, "work_function_eV": {"clean": 4.3, "with_it": 4.22}, "d_band_centre_of_the_bonded_atoms_when_clean_eV": 1.23, "largest_move_of_a_slab_atom_Å": 0.2, "wavenumbers_cm-1": "764i 67 168 187 258 309 352 536 572 671 839 932 985 1097 1139 1261 1383 1487 2969 3026 3122", "structure_Å": "C1 0.00 0.00 0.71; C2 -0.01 -0.51 2.04; H3 0.95 -0.63 2.55; C4 -1.11 -1.09 2.65; H5 -2.12 -0.86 2.31; H6 -1.03 -1.49 3.66; H7 -1.22 -2.58 1.76; Ti(s) 0.00 -0.94 -1.16; Al(s) 1.45 1.26 0.07; Al(s) -1.48 1.24 0.05; Al(s) -1.40 -3.25 0.17"}}, "run_times": ["a search for a fragment's poses with the learned potential PET-MAD (91 atoms): 546 s on 16 vCPUs (AMD EPYC).", "a search for a step's saddles with the learned potential PET-MAD (91 atoms): 1,471 s on 16 vCPUs (Intel Xeon).", "rev-vdW-DF2 search for a saddle and its ends in our DFT code, with the learned potential PET-MAD choosing the steps, 2 runs (91 atoms): 1,267 to 1,290 s each on 16 vCPUs (Intel Xeon).", "rev-vdW-DF2 relaxation of a slab in our DFT code (84 atoms): 22 s on 16 vCPUs (AMD EPYC).", "rev-vdW-DF2 single point on a slab in our DFT code, with a search for lower electronic states, 3 runs (84 to 91 atoms): 16 to 228 s each on 16 vCPUs (AMD EPYC).", "r²SCAN+rVV10 single point on a slab in our DFT code, with a search for lower electronic states, 2 runs (84 to 91 atoms): 87 to 105 s each on 16 vCPUs (AMD EPYC).", "optB88-vdW single point on a slab in our DFT code, with a search for lower electronic states, 2 runs (84 to 91 atoms): 23 to 62 s each on 16 vCPUs (AMD EPYC, Intel Xeon).", "RPBE single point on a slab in our DFT code, with a search for lower electronic states, 2 runs (84 to 91 atoms): 21 to 30 s each on 16 vCPUs (AMD EPYC).", "searches for saddles and their ends with a learned potential, and not DFT (91 atoms): 7 s on one shared H100.", "rev-vdW-DF2 force constants of an adsorbate by finite differences in our DFT code, 2 runs (91 atoms): 191 to 266 s each on 16 vCPUs (AMD EPYC)."]}